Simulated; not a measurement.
{"formula": "C8H8O3", "space_group": "P-1", "property": "spin–orbit splittings at the band edges", "method": {"name": "r²SCAN with spin–orbit coupling", "program": "dft", "known_error": "In our tests on 11 semiconductors with no atom heavier than tellurium, r²SCAN's split-off energies were typically 5% under the measured ones (in Carrier and Wei, arXiv:cond-mat/0403409), while its gaps are usually too narrow, and its spin splittings have had only one test against measurement (Sakano et al., arXiv:1205.3005)."}, "notes": ["The bands, and so the gap, were made self-consistent with spin–orbit coupling, with no atom moved.", "The crystal has an inversion, which with time reversal keeps every level twofold, so no band's spins are split.", "Coordinates of k are in the reciprocal axes of the conventional cell.", "The remaining notes are on the crystal's structure and ground state.", "In a crystal of molecules, the gap in r²SCAN+rVV10 was typically 35 to 45% narrower than by G₀W₀ in our tests."], "structure": {"cell": {"a": 3.707, "b": 7.051, "c": 12.921, "alpha": 99.71, "beta": 92.8, "gamma": 90.51}, "sites": [["C", "2i", 0.0242, 0.1873, 0.2147], ["C", "2i", 0.0271, 0.9683, 0.3407], ["C", "2i", 0.1333, 0.1727, 0.7344], ["C", "2i", 0.1088, 0.1509, 0.3174], ["C", "2i", 0.1384, 0.957, 0.8605], ["C", "2i", 0.2155, 0.1374, 0.8367], ["C", "2i", 0.2817, 0.299, 0.3958], ["C", "2i", 0.3759, 0.2945, 0.9189], ["H", "2i", 0.0958, 0.9396, 0.4189], ["H", "2i", 0.1948, 0.3129, 0.7151], ["H", "2i", 0.1991, 0.9255, 0.9387], ["H", "2i", 0.2189, 0.4385, 0.2476], ["H", "2i", 0.266, 0.4336, 0.9088], ["H", "2i", 0.3279, 0.2701, 0.9983], ["H", "2i", 0.3324, 0.6944, 0.088], ["H", "2i", 0.464, 0.3669, 0.5386], ["O", "2i", 0.0997, 0.3568, 0.1858], ["O", "2i", 0.3493, 0.2541, 0.4893], ["O", "2i", 0.361, 0.4623, 0.3763]], "relaxed_in": "r²SCAN+rVV10", "starting_structure": "a measured one from the Crystallography Open Database"}, "values": {"r²SCAN_gap_without_the_coupling_eV": 2.9, "r²SCAN_gap_with_the_coupling_eV": 2.9, "valence_top_at": "Γ", "conduction_bottom_at": "zone-boundary point k = (0, 0.5, 0)", "valence_spin_splitting_meV": 0, "valence_spin_splitting_coefficient_α_eV_Å": 0, "conduction_spin_splitting_meV": 0, "conduction_spin_splitting_coefficient_α_eV_Å": 0}, "ground_state": {"method": "r²SCAN+rVV10", "program": "dft", "energy_above_hull_meV_per_atom": 148, "magnetic_order": "none"}, "notes_on_the_results": {"notes": ["Without the coupling, neither edge is a threefold level that lies clear of the other bands, so no split-off energy is given.", "The remaining notes are on the crystal's structure and ground state.", "Its volume ends 8% smaller than in the measured structure from which it began. The calculation leaves out thermal and zero-point expansion."]}, "run_times": {"this_property": ["r²SCAN single point, 2 runs (38 atoms): 6 s (30 k-points) and 10 s (140 k-points) on 16 vCPUs (AMD EPYC).", "r²SCAN single point with band energies, 2 runs (38 atoms, 30 k-points): 9 s (bands at 44 k-points) and 12 s (bands at 140 k-points) on 16 vCPUs (AMD EPYC).", "r²SCAN+SOC single point with band energies (38 atoms, 30 k-points, with a search for the band edges over many further k-points): 18 s on 16 vCPUs (AMD EPYC).", "Together these used 15 vCPU-minutes."]}}